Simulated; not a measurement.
{"formula": "KSb", "space_group": "P2_1/c", "property": "relaxed structure and ground state", "method": {"name": "MS2", "program": "VASP 6.6.1", "in_general": "The crystal is relaxed with density functional theory in VASP, a plane-wave PAW code, using MS2, a meta-GGA functional, with spin. DFT starts from a learned potential's guess (PET-MAD or PET-OMat) where that lies near the starting structure, and from the starting structure too where the guess goes far. A few collinear magnetic orders are tried wherever a moment survives, and the relaxation keeps the starting symmetry unless such an order lowers it. All this is at 0 K, for perfectly ordered crystals, without zero-point energy, spin–orbit coupling, a Hubbard U or long-range dispersion forces. VASP gives the energies, forces and stresses, and our own optimiser moves the atoms and the cell, with the stress corrected for the finite cutoff. In our tests, runs on one structure settled in states up to 0.17 eV per atom apart, and volumes were up to 8% too small."}, "values": {"volume_Å3_per_atom": 38.49, "density_g_per_cm3": 3.47, "formation_energy_eV_per_atom": -0.45, "band_gap_eV": 0.95, "least_direct_gap_eV": 0.96, "magnetic_order": "none"}, "structure": {"cell": {"a": 7.263, "b": 6.961, "c": 13.498, "beta": 115.54}, "sites": [["K", "4e", 0.2201, 0.1026, 0.3304], ["K", "4e", 0.2411, 0.6647, 0.5329], ["Sb", "4e", 0.3183, 0.164, 0.6229], ["Sb", "4e", 0.3234, 0.6038, 0.2867]], "relaxed_in": "MS2", "starting_structure": "a measured one from the Crystallography Open Database", "before_relaxation": {"space_group": "P2_1/c", "cell": {"a": 7.156, "b": 6.917, "c": 13.355, "beta": 115.17}, "sites": [["K", "4e", 0.2189, 0.101, 0.3318], ["K", "4e", 0.2395, 0.6668, 0.5317], ["Sb", "4e", 0.3191, 0.1662, 0.6231], ["Sb", "4e", 0.3222, 0.6009, 0.2865]]}}, "measured": ["Measured at an unlisted temperature: a = 7.156 Å, b = 6.917 Å, c = 13.355 Å and β = 115.17° (Zeitschrift für Kristallographie 155, 307, 1981; COD 8103558). The relaxed volume is 2.9% larger. In the measured cell, the relaxed fractional coordinates put every atom within 0.03 Å of its measured place."], "notes_on_the_results": {"notes": ["Relaxed KSb: space group P2_1/c, 16 atoms in the primitive cell, 38.49 Å³ per atom, 3.47 g/cm³", "Neighbours: K1 has 6 Sb at 3.56 to 3.72 Å and 2 K at 3.89 and 4.05 Å [1 more Sb at 4.24 Å]. K2 has 6 Sb at 3.58 to 3.87 Å and 3 K (1 at 3.89, 1 at 3.95 and 1 at 4.05 Å) [1 more Sb at 4.36 Å]. Sb1 has 2 Sb at 2.85 and 2.88 Å (109° apart) and 6 K at 3.57 to 3.87 Å [1 more K at 4.36 Å]. Sb2 has 2 Sb at 2.85 and 2.88 Å (114° apart) and 6 K at 3.56 to 3.67 Å [1 more K at 4.24 Å].", "Formation energy: −0.450 eV per atom, from bcc K (space group Im-3m) and rhombohedral Sb (space group R-3m).", "Magnetism: no moments survive from a start with parallel spins.", "Band gap (MS2): 0.95 eV, indirect, from a point near k = (0.09, 0, 0.22) to a point near k = (0.24, 0, −0.01). At their nearest, the two edges' k-points lie 0.14 Å⁻¹ apart. The least direct gap is 0.96 eV, at a point near k = (0.24, 0, −0.01). Here k is in the reciprocal axes of the conventional cell."]}, "run_times": {"this_calculation": ["VASP, MS2 single point (16 atoms, 12 k-points, spin-polarised, light settings): 14 min on 4 vCPUs (AMD EPYC).", "The learned potential PET-OMat, finite-difference Hessian to precondition DFT's relaxation, 2 runs (16 atoms): 11 to 13 s each on 4 vCPUs (AMD EPYC).", "VASP, MS2 relaxation, 2 runs (16 atoms): 17 min (36 k-points, 4 steps) and 26 min (12 k-points, 10 steps) on 16 vCPUs (AMD EPYC).", "VASP, MS2 single point with band energies (16 atoms, 18 k-points, bands at 118 k-points): 32 min on 16 vCPUs (AMD EPYC).", "Together these used 21 vCPU-hours."]}}